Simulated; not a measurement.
{"property": "adsorption energy", "adsorbate": "CH2", "adsorbate_name": "methylene", "adsorbate_formula": "CH2", "surface": "bare W(110)", "series": ["Adsorption of CHx on bare W(110), changing the number of H", "Adsorption of CH2 on the close-packed faces of bare metals, changing the metal", "Adsorption of CH2 on the metals, nitrides and oxides that meet in selective deposition, changing the surface"], "definition": "The energy of the slab with one adsorbate, less those of the relaxed clean slab and the free adsorbate, so that a negative one means binding. It has no zero-point, thermal or spin–orbit term.", "method": "Plane-wave PAW DFT, with a dipole correction and Gaussian smearing of 0.2 eV, extrapolated to none. r²SCAN+rVV10 relaxed the slabs at a cutoff of 570 eV with a Γ-centred 3×3 mesh. rev-vdW-DF2, vdW-DF2 and RPBE each relaxed the lowest structure and its references again, with no search of its own (so a looser form may be lower in it) and with the slab scaled to its own lattice, at 510 eV (570 for vdW-DF2). The free adsorbate is in a box, at Γ with 0.01 eV of smearing. The DFT code's cutoffs are the middle of a smooth edge, and its single points have its search for lower electronic states. The slab's runs have no spin, and that with the adsorbate was tested for a magnetic state.", "slab": "The slab was cut from the bulk crystal, with 4 atomic layers. The lowest 2 are held at the bulk's places. Its cell has 64 W, and one adsorbate on one side, which is 0.88 per nm².", "search": "The learned potential PET-MAD with D3 and another learned potential proposed poses from 208 starts and 24 further moves. DFT took a few steps in 5 trials, and went on to relax 3. The search was for the whole molecule, and didn't look for its reactions, whose products may lie much lower. Starts were put in contact, so a barrier may lie between the gas and a structure here.", "known_errors": "Against 21 measured energies of atoms, CH₃, CO and NO on late transition metals, most at a higher coverage than ours, r²SCAN+rVV10 failed our check. It missed them by 0.55 eV on average (23% of their mean), always binding too strongly, and changes between like cases by 0.14 eV (38%). The other methods' errors in the energies were 20% in rev-vdW-DF2, 8% in vdW-DF2 and 8% in RPBE. For CO and NO alone r²SCAN+rVV10's error was 51%, and it put CO on another site on 4 of 5 metals where it is measured on top. Against the RPA on its own structures, on Cu, Ru, Mo and TiN, r²SCAN+rVV10 bound molecules more strongly by 0.42 eV on average (44%, in 38 cases), and atoms and radicals by 0.45 eV (12%, in 17). rev-vdW-DF2 did so by 21% and 13%. In 70 random cases, two searches that were at least as thorough as this one differed by over 0.05 eV in five (by up to 1.2 eV, or about 50%), and in a sixth only one of them found a minimum with the molecule whole. So a lower structure is missed in a few per cent or more. In 25 cases, 1.3 to 2 times the area moved the energy by 0.02 eV on average (1%), and 0.19 at most. On ten metallic faces two more held layers moved CO's and O's energies by 0.06 eV on average (2%), and by 0.13 at most.", "adsorption_energy_eV": {"r²SCAN+rVV10": -5.02, "rev-vdW-DF2": -5.08, "vdW-DF2": -4.26, "RPBE": -4.52}, "agreement": "The 4 functionals agree on the sign. They span 0.82 eV, or 16% of r²SCAN+rVV10's value.", "in_r²SCAN+rVV10": {"geometry": {"about": "A bond here is a distance within 0.4 Å of the sum of two covalent radii, or 0.3 Å with H.", "binding": "Its C is bonded to 3 W of the surface; 1 of its H is bonded to 1 W of the surface.", "bonds_to_the_surface": {"adsorbate C (which had bonds to 2 H) to surface W": {"ang": [2.2, 2.2, 2.21], "bond_index_ICOBI": [0.59, 0.59, 0.41]}, "adsorbate H (which had bonds to 1 C) to surface W": {"ang": [1.95], "bond_index_ICOBI": [0.13]}}, "height_of_its_lowest_C_over_the_outermost_W_ang": 1.43, "its_most_changed_bonds_free_and_adsorbed_ang": {"C–H": [[1.078, 1.178], [1.078, 1.093]]}, "angles_free_and_adsorbed_deg": {"at its bonded C": [[134.1], [97.7]]}, "largest_move_in_the_slab_but_for_H_ang": {"W": 0.06}, "shortest_distance_to_its_periodic_images_ang": 9.67}, "parts_of_the_energy_eV": {"straining_the_slab": 0.09, "straining_the_adsorbate": 0.6, "joining_the_two_in_those_shapes": -5.71}, "rVV10's_term_within_the_whole_eV": -0.18, "bader_charges_e": {"net_on_the_adsorbate's_atoms": -0.88, "at_its_closest_bonds_before_and_after": {"adsorbate C (which had bonds to 2 H)": [-0.17, -0.92], "adsorbate H (which had bonds to 1 C)": [0.08, -0.05], "surface W": [-0.06, 0.25]}}, "dipole_of_the_free_adsorbate_debye": 0.57, "work_function_clean_and_covered_eV": [4.99, 4.79], "d_band_centre_of_the_clean_site_from_the_fermi_level_eV": {"W": 0.0}, "moments_muB": {"free_adsorbate": 2.0, "clean_slab": 0.0, "slab_with_the_adsorbate": 0.0, "of_which_on_the_adsorbate_by_hirshfeld": 0.0}, "vibrations": {"about": "Harmonic and unscaled. The slab is fixed. Modes against the surface are rough, and those under 100 cm⁻¹ aren't listed.", "free_per_cm": [3366, 3133, 1058], "adsorbed_per_cm": [3072, 2168, 1511, 658, 648, 536, 398, 315, 290], "change_of_zero_point_energy_on_adsorption_eV": 0.13}, "other_relaxed_structures": [{"binding": "Its C is bonded to 4 W of the surface.", "closest_bonds": ["adsorbate C (which had bonds to 2 H) to surface W, 2.16 Å", "adsorbate C (which had bonds to 2 H) to surface W, 2.16 Å"], "energy_from_the_same_zero_eV": -4.96}], "structure": {"about": "In Å, from the slab's nearest atom, with z along the outward normal.", "cell_ang": [[10.951, 0.0, 0.0], [-3.65, 10.325, 0.0], [0.0, 0.0, 24.0]], "adsorbate": ["C 1.40 -0.99 1.40", "H 0.51 -0.36 1.84", "H 1.84 -1.30 2.35"], "nearest_atoms_of_the_slab": ["W 0.00 0.00 0.00", "W 0.95 -2.63 0.00", "W 2.79 -0.02 0.00", "W 3.73 -2.64 -0.04", "W 1.86 -1.32 -2.19", "W -2.69 -0.03 -0.03", "W -0.87 2.55 -0.03", "W -1.80 -2.61 -0.05", "W 1.86 2.57 -0.05", "W -0.87 -1.33 -2.19"]}}, "as_the_other_functionals_relaxed_it": {"rev-vdW-DF2": {"lattice_longer_by_percent": 0.3, "bond_from_its_C_to_W_ang": 2.21}, "vdW-DF2": {"lattice_longer_by_percent": 2.7, "bond_from_its_C_to_W_ang": 2.27}, "RPBE": {"lattice_longer_by_percent": 1.1, "bond_from_its_C_to_W_ang": 2.22}}, "orbital_levels_from_the_vacuum_eV": {"about": "An empty level within 1.2 eV of the vacuum is left out.", "r²SCAN+rVV10": {"free_adsorbate": {"highest_filled": -6.16, "lowest_empty": -2.29}}}, "runs_below": "They are those on the slab with its adsorbate, and any that ran out of memory. The references' had like inputs, and are left out with their warnings. The first steps were stopped after six on purpose, which the DFT code can call a failure.", "run_times": ["relaxations with a learned potential, and not DFT (67 atoms): 18 s on one shared H100.", "search for poses with the learned potential PET-MAD-S 1.6.0 and D3 (67 atoms): 233 s on 16 vCPUs (Intel Xeon).", "r²SCAN+rVV10 first steps from several poses in the DFT code, 2 runs (67 atoms): 379 to 1,515 s each on 8 vCPUs (AMD EPYC).", "r²SCAN+rVV10 forces at displaced structures, for vibrations, in the DFT code (67 atoms): 1,934 s on 8 vCPUs (AMD EPYC).", "r²SCAN+rVV10 single point (67 atoms): 805 s on 16 vCPUs (AMD EPYC).", "r²SCAN+rVV10 single point, 2 runs (67 atoms): 250 to 271 s each on 8 vCPUs (AMD EPYC).", "rev-vdW-DF2 relaxation (67 atoms): 266 s on 8 vCPUs (AMD EPYC).", "rev-vdW-DF2 single point (67 atoms): 89 s on 8 vCPUs (AMD EPYC).", "vdW-DF2 relaxation (67 atoms): 243 s on 8 vCPUs (AMD EPYC).", "vdW-DF2 single point (67 atoms): 97 s on 8 vCPUs (AMD EPYC).", "RPBE relaxation (67 atoms): 203 s on 8 vCPUs (AMD EPYC).", "RPBE single point (67 atoms): 80 s on 8 vCPUs (AMD EPYC)."]}